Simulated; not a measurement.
{"formula": "YOF", "space_group": "R-3m", "property": "point defect", "of": {"defect": "interstitial Cr"}, "method": {"name": "HSE06 supercell at one k-point, with the atoms relaxed from where r²SCAN left them after a search in PBEsol, and corrected for its size", "program": "VASP 6.6.1, with our DFT code for the band gap and the permittivities, and pydefect 0.10.1 for the correction", "known_error": "Twelve levels of V to Ni in five semiconductors, none an oxide or halide, lay 0.2 eV too near the valence band on average and up to 0.75; those tests had no relaxation in the hybrid. This method failed a later check on impurities of many sorts, though it would have passed without the cases in Ge. It missed 11 of 52 measured levels, and we allowed at most a fifth. With each missed one put at a band edge, it was off by 17% of the gap on average, and a guess of mid-gap by 24%. That leaves out 54 more, which it hadn't settled or hadn't been run for. Of the 33 in hosts other than Ge it missed 2, and was off by 9%, against that guess's 24%."}, "notes": ["Charges from +4 to 0 were calculated, in a supercell of 66 atoms whose images lie 10.0 Å apart. There, at one mean-value k-point, away from Γ, VASP relaxed 25 defect structures with PBEsol, and then, with r²SCAN, the best at each charge that the defect held. A relaxation stops, often at its first step in the second functional, once it is predicted to gain under 4 meV more in the first or 8 meV in the second, and that gain is counted. One that runs out of steps may have up to 50 meV left. The size correction (after Kumagai and Oba) uses a static permittivity of 11.7 to 12.5 by axis.", "Only its likeliest places were calculated, so a lower one may have been missed. Only the nearest neighbours are listed, so longer bonds may be left out.", "The remaining notes are on the crystal's structure and ground state.", "The gap in r²SCAN is typically 20 to 30% too narrow, by our tests."], "caution": "Some of these results are doubtful; see the notes after them.", "structure": {"cell": {"a": 3.797, "c": 18.905}, "sites": [["Y", "6c", 0, 0, 0.2415], ["O", "6c", 0, 0, 0.1213], ["F", "6c", 0, 0, 0.3696]], "relaxed_in": "r²SCAN", "starting_structure": "a measured one from the Crystallography Open Database"}, "values": {"stable_charges": null, "transition_levels": null}, "ground_state": {"method": "r²SCAN", "program": "our DFT code", "energy_above_hull_meV_per_atom": 0, "magnetic_order": "none"}, "notes_on_the_results": {"notes": ["The defect's levels aren't settled, since at a charge of +4 a run didn't finish or didn't settle. The study goes on without counting those runs of the defect, so none of the numbers below is settled.", "VASP then relaxed the perfect cell and five of the defect's structures in HSE06, on the same lattice. The perfect cell's atoms moved by up to 0.01 Å, which gained 0.02 eV, and the defect's structures were given the same moves beforehand. The valence-band top is the perfect cell's highest level, moved by r²SCAN's step from its k-point to the true top, and the gap of 6.6 eV is HSE06's by our DFT code.", "As the Fermi level rises through the gap, the defect's charge goes from +3 to +2, then +1, then 0. (+3/+2) lies 2.77 eV above the valence-band top and 3.87 eV below the conduction-band bottom. (+2/+1) lies 4.28 eV above the valence-band top and 2.36 eV below the conduction-band bottom. (+1/0) lies 5.77 eV above the valence-band top and 0.88 eV below the conduction-band bottom.", "Counting from the valence-band top, the study from r²SCAN's energies, in the same gap, has (+3/+2) at 2.98 eV; (+2/+1) at 3.93 eV; (+1/0) at 5.59 eV.", "At a charge of +3, with three unpaired electrons and 94% of the atoms' spin on one Cr, it has 6 O at 2.06 Å. At a charge of +2, with four unpaired electrons and 91% of the atoms' spin on one Cr, it has 6 O at 2.08 to 2.42 Å. At a charge of +1, with one unpaired electron and 90% of the atoms' spin on one Cr, it has 6 O at 2.21 Å and 2 F at 2.61 Å. At a charge of 0, with two unpaired electrons and 85% of the atoms' spin on one Cr, it has 6 O at 2.21 to 2.44 Å, 2 F at 2.60 Å and 4 Y at 2.68 Å.", "The defect's own relaxation in HSE06 gained 0.03 eV at +4, 0.02 eV at +3, 0.01 eV at +2, 0.01 eV at +1 and 0.02 eV at 0.", "At a charge of +3 the defect can capture an electron from the conduction-band bottom, which frees 3.87 eV. Its luminescence isn't settled, since its levels aren't, so these numbers are only for information. The atoms then move, by 3.5 amu^½ Å in mass-weighted distance, and give 1.96 eV to phonons, so the emission peaks at 1.91 eV. Of that relaxation, 0.46 eV is the correction for the cell's size, mostly for the ions' polarisation beyond it. The motion and its forces are only those within the cell. By the forces that set off that motion, the phonons' mean energy is 56 meV, and so the Huang–Rhys factor is 35. That makes the band 0.78 eV wide at half its height in the cold, and 0.88 eV at 300 K. The two states' parabolas cross 0.46 eV up, which is the classical barrier to capture without light. Any error in HSE06's gap passes into these energies.", "At a charge of +4 at least one starting structure didn't settle, or rearranged the whole cell, and is left out. Where Cr has a partly filled d or f shell, its levels are less sure, since its starting structures and spins come from semilocal functionals, and a hybrid too can misplace such a shell. No run was made at a negative charge, since the search stops where PBEsol shows no level of the defect's own for more electrons, so such a state isn't ruled out.", "No functional gave this defect settled charges or levels, so there are none to compare.", "Across a series of dopants between the atoms in this crystal, r²SCAN, HSE06 and DD-RSH-CAM mostly agree on the trend of the levels that all three give as values. Among 5 dopants, 20 pairs of those levels have the same charges and lie at least 5% of the gap apart in some functional, and all three put 18 of these pairs in the same order. That leaves out any level that one of them doesn't settle, on which they may agree less. On whether a dopant can turn positive, negative, both or neither anywhere in the gap, they agree for 5 of the 5 whose stable charges all three give."]}, "run_times": {"this_property": ["Our DFT code, r²SCAN single point (6 atoms, 108 k-points): 3 s on 4 vCPUs (AMD EPYC).", "Our DFT code, HSE06 single point with band energies (6 atoms, 64 k-points, bands at 4 k-points): 24 s on 16 vCPUs (Intel Xeon).", "Our DFT code, r²SCAN single point with band energies (6 atoms, 256 k-points, bands at 4 k-points): 3 s on 4 vCPUs (AMD EPYC).", "Our DFT code, r²SCAN DFPT Γ-point phonons, permittivity and Born charges with their ground state (6 atoms, 108 k-points, further k-points of its own for the field's response): 9 s on 4 vCPUs (AMD EPYC).", "pydefect, finite-size charge corrections, 32 runs: 1 to 6 s each on 4 vCPUs, summing to 81 s.", "Its runs, timed or not, include those on the perfect crystal, and the semilocal search for the defect's structures."]}}